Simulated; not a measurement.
{"formula": "GaCl3", "space_group": "C2/m", "property": "relaxed structure and ground state", "method": {"name": "PBEsol", "program": "dft", "in_general": "The crystal is relaxed with density functional theory in a plane-wave PAW code, using PBEsol, a GGA functional, with spin. DFT starts from a learned potential's guess (PET-MAD or PET-OMat) where that lies near the starting structure, and from the starting structure too where the guess goes far. A few collinear magnetic orders are tried wherever a moment survives, and the relaxation keeps the starting symmetry unless such an order lowers it. All this is at 0 K, for perfectly ordered crystals, without zero-point energy, spin–orbit coupling, a Hubbard U or long-range dispersion forces."}, "structure": {"cell": {"a": 12.643, "b": 6.967, "c": 7.284, "beta": 127.78}, "sites": [["Ga", "4i", 0.1572, 0, 0.2271], ["Cl", "4g", 0, 0.2347, 0], ["Cl", "4i", 0.2007, 0, 0.5593], ["Cl", "4i", 0.3085, 0, 0.1862]], "relaxed_in": "PBEsol", "starting_structure": "a measured one from the Crystallography Open Database", "before_relaxation": {"space_group": "C2/m", "cell": {"a": 11.948, "b": 6.855, "c": 7.05, "beta": 125.69}, "sites": [["Ga", "4i", 0.1587, 0, 0.23], ["Cl", "4g", 0, 0.2369, 0], ["Cl", "4i", 0.1924, 0, 0.5591], ["Cl", "4i", 0.3213, 0, 0.1953]]}}, "values": {"volume_Å3_per_atom": 31.69, "density_g_per_cm3": 2.31, "formation_energy_eV_per_atom": -1.151, "band_gap_eV": 4.1, "least_direct_gap_eV": 4.12, "magnetic_order": "none"}, "measured": ["Measured at an unlisted temperature: a = 11.948 Å, b = 6.855 Å, c = 7.050 Å and β = 125.69° (Zeitschrift für Kristallographie 219, 88, 2004; COD 8103997). The relaxed volume is 8.1% larger. In the measured cell, the relaxed fractional coordinates put every atom within 0.13 Å of its measured place."], "notes_on_the_results": {"notes": ["Relaxed GaCl₃: space group C2/m, 8 atoms in the primitive cell, 31.69 Å³ per atom, 2.31 g/cm³", "Neighbours: Ga has 4 Cl (1 at 2.11, 1 at 2.13 and 2 at 2.31 Å) [GaCl₄ tetrahedron, angles 90 to 122°]. Cl1 has 2 Ga at 2.31 Å (90° apart). Cl2 has 1 Ga at 2.13 Å. Cl3 has 1 Ga at 2.11 Å. The shortest Ga–Ga distance is 3.26 Å.", "The strongest bonds, judged by their lengths, form separate Ga₂Cl₆ groups, and the shortest contact between those is Cl–Cl at 3.63 Å.", "Formation energy: −1.151 eV per atom, from α-Ga (space group Cmce) and Cl₂ molecules.", "Magnetism: no moments survive from a start with parallel spins.", "Band gap (PBEsol): 4.10 eV, indirect, from a point near k = (0.03, 0, −0.25) to Γ. At their nearest, the two edges' k-points lie 0.26 Å⁻¹ apart. The least direct gap is 4.12 eV, at Γ. Here k is in the reciprocal axes of the conventional cell."]}, "run_times": {"this_calculation": ["PBEsol single point (8 atoms, 48 k-points, spin-polarised): 5 s on 4 vCPUs (AMD EPYC).", "PBEsol relaxation (8 atoms, 48 k-points, 8 steps): 9 s on 4 vCPUs (AMD EPYC).", "PBEsol relaxation (8 atoms, 144 k-points, 2 steps): 4 s on 16 vCPUs (AMD EPYC).", "PBEsol single point with band energies, 2 runs (8 atoms, 48 k-points): 5 s (bands at 24 k-points) and 7 s (bands at 78 k-points) on 4 vCPUs (AMD EPYC).", "Together these used 2.8 vCPU-minutes."]}}